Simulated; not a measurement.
{"formula": "HgCdTe2", "space_group": "Pmn2_1", "property": "point defect", "of": {"defect": "La on Hg's site"}, "method": {"name": "r²SCAN+rVV10 supercell at one k-point, searched from several starting structures in PBEsol, corrected for its size, and set against HSE06's band edges", "program": "VASP 6.6.1, with our DFT code for the band edges and the permittivity, and pydefect 0.10.1 for the correction"}, "notes": ["Charges from +1 to −1 were calculated, in a supercell of 48 atoms whose images lie 11.0 Å apart. There, at one mean-value k-point, away from Γ, VASP relaxed twelve defect structures with PBEsol, and then, with r²SCAN+rVV10, the best at each charge that the defect held. A relaxation stops, often at its first step in the second functional, once it is predicted to gain under 4 meV more in the first or 8 meV in the second, and that gain is counted. One that runs out of steps may have up to 50 meV left. The size correction (after Kumagai and Oba) uses a static permittivity of 13.5 to 14.5 by axis, from our DFT code's perturbation theory with r²SCAN. That functional gives this crystal a direct gap of only 0.34 eV, so the permittivity is a rough one, from a coarse k-mesh that avoids the points of high symmetry.", "Where La has a partly filled d or f shell, its levels are less sure, since r²SCAN misplaces such a shell.", "The remaining notes are on the crystal's structure and ground state.", "The ground state's two gaps alone don't show whether spin–orbit coupling has inverted the bands.", "With spin–orbit coupling a gap in r²SCAN+rVV10 is usually too narrow, unless the bands are inverted, so it needn't be nearer the real one than the gap without."], "caution": "Some of these results are doubtful; see the notes after them.", "structure": {"cell": {"a": 4.604, "b": 7.965, "c": 7.568}, "sites": [["Hg", "2a", 0, 0.0829, 0], ["Cd", "2a", 0, 0.4177, 0.4997], ["Te", "2a", 0, 0.0841, 0.3739], ["Te", "2a", 0, 0.4173, 0.8729]], "relaxed_in": "r²SCAN+rVV10", "starting_structure": "a calculated one from the Alexandria database"}, "values": {"host_band_gap_eV": 0.72, "stable_charges": [1, 0], "transition_levels": [{"charges": "+1/0", "above_valence_band_eV": 0.71, "below_conduction_band_eV": 0.0, "kind": "shallow donor"}], "formation_energy_with_fermi_level_at_valence_band_top_eV": {"+1": 0.53, "0": 1.25, "-1": 2.65}, "formation_energy_with_fermi_level_in_mid_gap_eV": 0.89, "growth_for_these_energies": {"favours_the_defect": "most", "chemical_potentials_from_elements_at_0_K_eV": {"La": -4.28, "Hg": 0.0}, "in_equilibrium_with": ["the phases into which the crystal would decompose, in its place", "elemental Hg", "solid HgTe from the Materials Project", "solid LaTe₂ from the Materials Project"]}}, "ground_state": {"method": "r²SCAN+rVV10", "program": "our DFT code", "energy_above_hull_meV_per_atom": 9, "magnetic_order": "none"}, "notes_on_the_results": {"notes": ["Aligned by the mean electrostatic potential, HSE06's valence-band top lies 0.21 eV below r²SCAN+rVV10's, and its conduction-band bottom 0.21 eV above r²SCAN+rVV10's, whose gap is 0.30 eV with the supercell's settings. These values leave out spin–orbit coupling, which narrows the ground state's gap by 0.23 eV. Unless it is said below, a deep level stays put while those edges move, so its depth changes by that edge's shift.", "The level (+1/0) is shallow: no deeper state of its electron was found by a search that began in PBEsol, and a hydrogen-like model with a calculated band mass of 0.065 free-electron masses binds it by under 0.01 eV. No negative state was found to be stable in the gap (though the crossing (+1/−1) lies only 0.34 eV inside the conduction band).", "At a charge of +1, it has 6 Te at 3.11 to 3.42 Å, 2 Hg at 3.41 to 3.62 Å and 2 Cd at 3.41 to 3.77 Å, where Hg had 4 Te at 2.83 Å (of which 1 Te is now 4.93 Å away), and lies 2.6 Å off the site.", "At a charge of −1 it or the atoms near it can rearrange, but the best such structure that was found misses being stable by 0.69 eV where it comes nearest: it has 6 Te at 3.15 to 3.42 Å, 2 Hg at 3.36 to 3.71 Å and 2 Cd at 3.51 to 3.82 Å, where Hg had 4 Te at 2.83 Å (of which 1 Te is now 4.96 Å away), and lies 2.6 Å off the site, and one Hg atom has moved 2.5 Å off its site.", "These energies put the crystal 9 meV per atom above its competing phases of other formulas, which is within the functional's error, so it is taken as level with them, which narrows the chemical potentials' range or fixes them.", "At a charge of +1 it has moved so far that it is really an interstitial beside a vacancy. With so narrow a gap in r²SCAN the bands are far from parabolic, so the band mass is rough, and so is a shallow level's depth. Only the nearest neighbours are listed, so longer bonds may be left out.", "Another form of this crystal is 5 meV per atom lower, so this one may be unstable to a distortion that this supercell can't hold.", "The remaining notes are on the crystal's structure and ground state.", "In r²SCAN+rVV10, a gap as narrow as this crystal's is often half the real one, or less."], "on_the_method": {"known_error": "Twenty donors' levels were 0.15 eV from measured ones on average, but the seven deeper than 0.1 eV were 0.4 off and the worst 1.4; formation energies were 0.5 eV off for Schottky and Frenkel pairs, nearly all in halides, and a like calculation of neutral oxygen vacancies was 0.8 eV off."}}, "run_times": {"this_property": ["Our DFT code, r²SCAN single point, 2 runs (8 atoms): 10 s (45 k-points) and 20 s (144 k-points) on 4 vCPUs.", "Our DFT code, r²SCAN single point with band energies (8 atoms, 90 k-points, bands at 111 k-points): 14 s on 16 vCPUs (AMD EPYC).", "Our DFT code, r²SCAN single point with band energies, 2 runs (8 atoms, 90 k-points, bands at 4 k-points): 15 to 18 s each on 4 vCPUs (AMD EPYC).", "Our DFT code, HSE06 single point (8 atoms, 54 k-points): 1.8 min on 16 vCPUs (AMD EPYC).", "Our DFT code, r²SCAN single point with band energies (8 atoms, 72 k-points, bands at 4 k-points): 15 s on 4 vCPUs (AMD EPYC).", "Our DFT code, r²SCAN DFPT permittivity and Born charges with their ground state (8 atoms, 45 k-points): 3.0 min on 16 vCPUs (AMD EPYC).", "Our DFT code, r²SCAN DFPT Γ-point phonons with their ground state (8 atoms, 45 k-points): 15 min on 16 vCPUs (AMD EPYC).", "pydefect, finite-size charge corrections, 14 runs: 2 to 3 s each on 4 vCPUs, summing to 35 s.", "Its runs, timed or not, include those on the perfect crystal, and any on an element, but not those behind its hull of competing phases."]}}